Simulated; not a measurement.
{"formula": "VMoSe4", "space_group": "P-6m2", "property": "electric field gradients and quadrupole couplings", "method": {"name": "r²SCAN+rVV10", "program": "dft", "known_error": "In our tests on 74 crystals, none a known magnet or with a U, 83 quadrupole couplings lay typically 10% from the measured ones, but small ones can be far off, and in four salts with nearly degenerate d orbitals Fe's Mössbauer splittings were mostly 1.6 to 3 times too large."}, "notes": ["The gradients are for atoms at rest. Vzz is the tensor's principal value of largest size. A coupling is the size of eQVzz/h, for the isotope's tabulated quadrupole moment Q (Stone, IAEA, INDC(NDS)-0833, 2021). A site's number counts its element's sites in the structure's order.", "The gradients are those of the magnetic state, whose order, uneven filling of the orbitals or slight distortion can give a site a gradient or an asymmetry that the structure's symmetry forbids. Where it makes a site's atoms differ, the largest is given. An NQR line leaves out the hyperfine field of that order, which would split it.", "The remaining notes are on the crystal's structure and ground state.", "r²SCAN+rVV10 can choose the wrong magnetic order, or give one to a crystal that really has none."], "caution": "The crystal's structure or ground state is in some doubt; see the notes after the results.", "values": {"sites": {"V": {"Vzz_1e21_V_per_m2": -5.48, "asymmetry": 0.0, "Vzz_axis": "along c", "isotope": "51V", "quadrupole_coupling_size_MHz": 6.89, "highest_NQR_line_MHz": 1.48}, "Mo": {"Vzz_1e21_V_per_m2": -7.28, "asymmetry": 0.0, "isotope": "95Mo", "quadrupole_coupling_size_MHz": 3.87, "highest_NQR_line_MHz": 1.16}, "Se1": {"Vzz_1e21_V_per_m2": -10.5, "asymmetry": 0.0}, "Se2": {"Vzz_1e21_V_per_m2": -10.1, "asymmetry": 0.0}}}, "structure": {"cell": {"a": 3.318, "c": 12.968}, "sites": [["V", "1a", 0, 0, 0], ["Mo", "1d", "1/3", "2/3", 0.5], ["Se", "2g", 0, 0, 0.3725], ["Se", "2h", "1/3", "2/3", 0.1223]], "relaxed_in": "r²SCAN+rVV10", "starting_structure": "a calculated one from the Open Quantum Materials Database"}, "ground_state": {"method": "r²SCAN+rVV10", "program": "dft", "energy_above_hull_meV_per_atom": 3, "magnetic_order": "ferromagnetic", "kind_of_order_is_decided_in_this_method": false}, "notes_on_the_results": {"notes": ["By Löwdin's projections, V's d orbitals hold 3.83 electrons, and dxy + dx²−y² − (dxz + dyz)/2 − dz² is −0.12, with z along the axis of Vzz. These counts move charge from anions to cations, so they compare only between sites with like neighbours, and to about 0.03 electron. A positive imbalance makes Vzz more positive, but uneven p orbitals, which aren't counted, often outweigh it.", "The remaining notes are on the crystal's structure and ground state.", "The magnetic order is undecided, since the lowest states are too close to rank with confidence.", "Calculated moments can open a gap as narrow as this crystal's in one that is really a metal, as r²SCAN's do in TaSe₂, though a real gap may also be wider."]}, "run_times": {"this_property": ["r²SCAN+rVV10 single point with electric field gradients (6 atoms, 484 k-points, spin-polarised): 64 s on 4 vCPUs (AMD EPYC).", "r²SCAN+rVV10 single point (6 atoms, 484 k-points, spin-polarised): 47 s on 4 vCPUs (AMD EPYC).", "Together these used 7.4 vCPU-minutes."]}}